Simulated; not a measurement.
{"formula": "YSbSe3", "space_group": "P2_1/m", "property": "point defect", "of": {"defect": "Dy on Y's site"}, "method": {"name": "r²SCAN+rVV10 supercell at one k-point, searched from several starting structures in PBEsol, corrected for its size, and set against HSE06's band edges, with the 4f electrons of Dy held in the core, as many as Dy³⁺ has", "program": "VASP 6.6.1, with our DFT code for the band edges and the permittivity, and pydefect 0.10.1 for the correction", "known_error": "This sort of defect wasn't checked systematically, but donors' levels deeper than 0.1 eV were 0.4 eV from measured ones on average, and anion vacancies' 0.6 eV; any level at which the 4f shell of Dy gains or loses an electron is missing, and so is any charge that needs one; formation energies were 0.5 eV off for Schottky and Frenkel pairs, nearly all in halides, and a like calculation of neutral oxygen vacancies was 0.8 eV off."}, "notes": ["Charges from +2 to −2 were calculated, in a supercell of 50 atoms whose images lie 10.9 Å apart. There, at one mean-value k-point, away from Γ, VASP relaxed 17 defect structures with PBEsol, and then, with r²SCAN+rVV10, the best at each charge that the defect held. A relaxation stops, often at its first step in the second functional, once it is predicted to gain under 4 meV more in the first or 8 meV in the second, and that gain is counted. One that runs out of steps may have up to 50 meV left. The size correction (after Kumagai and Oba) uses a static permittivity of 8 to 28 by axis.", "The 4f electrons of Dy are held in the core, so any band edge, level or trapping that they would bring is left out.", "An electron that might trap itself beside it wasn't sought. Only the nearest neighbours are listed, so longer bonds may be left out.", "The remaining notes are on the crystal's structure and ground state.", "Without spin–orbit coupling, a narrow gap in r²SCAN+rVV10 of a compound of Sb, Te, Hg or Tl can be too wide as well as too narrow."], "caution": "Some of these results are doubtful; see the notes after them.", "structure": {"cell": {"a": 7.237, "b": 4.044, "c": 9.69, "beta": 90.37}, "sites": [["Y", "2e", 0.0745, 0.25, 0.1839], ["Sb", "2e", 0.4128, 0.25, 0.7979], ["Se", "2e", 0.1, 0.25, 0.6569], ["Se", "2e", 0.4211, 0.25, 0.3424], ["Se", "2e", 0.7718, 0.25, 0.9921]], "relaxed_in": "r²SCAN+rVV10", "starting_structure": "a calculated one from the Alexandria database"}, "values": {"host_band_gap_eV": 1.33, "stable_charges": [0], "transition_levels": [], "formation_energy_with_fermi_level_at_valence_band_top_eV": {"0": 0.07}, "formation_energy_with_fermi_level_in_mid_gap_eV": 0.07, "growth_for_these_energies": {"favours_the_defect": "most", "chemical_potentials_from_elements_at_0_K_eV": {"Dy": -5.08, "Y": -5.06}, "in_equilibrium_with": ["the phases into which the crystal would decompose, in its place", "solid Y₂Se₃ from the Materials Project", "solid Dy₂Se₃ from the Materials Project"]}}, "ground_state": {"method": "r²SCAN+rVV10", "program": "our DFT code", "energy_above_hull_meV_per_atom": 30, "magnetic_order": "none"}, "notes_on_the_results": {"notes": ["Aligned by the mean electrostatic potential, HSE06's valence-band top lies 0.14 eV below r²SCAN+rVV10's, and its conduction-band bottom 0.16 eV above r²SCAN+rVV10's, whose gap is 1.03 eV with the supercell's settings. These values leave out spin–orbit coupling, which narrows the ground state's gap by 0.05 eV. Unless it is said below, a deep level stays put while those edges move, so its depth changes by that edge's shift.", "The defect is neutral at every Fermi level, with no level in the gap.", "At a charge of 0, it has 6 Se at 2.83 to 2.92 Å, where Y had 6 Se at 2.84 to 2.93 Å.", "These energies put the crystal 30 meV per atom above its competing phases of other formulas, so it is taken as level with them, which narrows the chemical potentials' range or fixes them.", "With the Fermi level at the valence-band top, the formation energy is 1.90 eV at a charge of +2. By these runs that charge is never stable, and in a larger cell the defect may not keep it."]}, "run_times": {"this_property": ["Our DFT code, r²SCAN single point, 2 runs (10 atoms): 13 s (36 k-points) and 20 s (140 k-points) on 4 vCPUs (AMD EPYC).", "Our DFT code, r²SCAN single point with band energies (10 atoms, 36 k-points, bands at 86 k-points): 12 s on 16 vCPUs (AMD EPYC).", "Our DFT code, r²SCAN single point with band energies, 2 runs (10 atoms, 36 k-points): 12 s (bands at 22 k-points) and 22 s (bands at 29 k-points) on 4 vCPUs (AMD EPYC).", "Our DFT code, HSE06 single point with band energies (10 atoms, 72 k-points, bands at 3 k-points): 4.0 min on 16 vCPUs (Intel Xeon).", "Our DFT code, r²SCAN single point with band energies (10 atoms, 72 k-points, bands at 4 k-points): 11 s on 4 vCPUs (Intel Xeon 6975P-C).", "Our DFT code, r²SCAN DFPT Γ-point phonons, permittivity and Born charges with their ground state (10 atoms, 96 k-points, further k-points of its own for the field's response): 68 s on 16 vCPUs (AMD EPYC).", "pydefect, finite-size charge corrections, 14 runs: 2 to 4 s each on 4 vCPUs, summing to 30 s.", "Its runs, timed or not, include those on the perfect crystal, and any on an element, but not those behind its hull of competing phases."]}}